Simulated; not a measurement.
{"formula": "BaNi2InSn", "space_group": "P4/nmm", "property": "optical response and colour of a metal", "method": {"name": "r²SCAN", "program": "dft", "known_error": "In our tests on 21 metals, its reflectance near 633 nm missed the measured one by 4 percentage points in the median, but by 19 to 28 in copper, TiN and AuAl₂, and in an earlier test by 38 in VN."}, "notes": ["The spectrum is that of independent particles, without local fields or spin–orbit coupling. The free electrons' damping isn't calculated, but taken as 0.1 eV. The transitions between bands are smeared by 0.1 eV, and their lifetimes, which would smooth peaks and dips, are left out.", "A reflectance is a flat surface's at normal incidence, and the colour is that of its mirror reflection in daylight. They and ε are means over polarisations. The film is free-standing and has that mean ε, and the sunlight is AM1.5G. The sphere is far smaller than the wavelength, and a value for a range is a mean over photon energy.", "The lowest plasmon is taken as the first energy at which ε₁ rises through zero with an ε₂ under 2, or under 5 if that zero is sharp. The strongest peak of energy loss can lie far higher. Over 8 eV ε₁ often grazes zero, so the plasmon can be many eV wide, and another zero could have counted. Its energy hasn't been tested against measurement."], "values": {"unscreened_plasma_energy_of_free_electrons_eV": 3.97, "least_unscreened_plasma_energy_over_polarisations_eV": 3.15, "polarisation_of_plasmon_and_onset": "across c", "lowest_plasmon_eV": 11.24, "interband_onset_eV": null, "reflectance_percent": {"450 nm": 40, "550 nm": 53, "633 nm": 59, "650 nm": 60}, "permittivity_at_633_nm": {"ε1": -5.8, "ε2": 13}, "interband_ε2": {"0.5 eV": 66, "0.75 eV": 41, "1 eV": 26, "1.25 eV": 20, "1.5 eV": 16, "2 eV": 13, "3 eV": 7.8, "5 eV": 6.1}, "plasmonic_quality_−ε1/ε2_at_633_nm": 0.44, "colour_CIELAB": {"L*": 78, "a*": 2, "b*": 13, "C*": 13}, "sunlight_absorbed_by_an_opaque_piece_percent": 40, "daylight_through_a_10_nm_film_percent": 39, "width_of_hyperbolic_range_eV": 0.0, "absorption_of_a_small_sphere_in_water_um2_per_um3": {"400 to 700 nm": 27, "700 to 1350 nm": 6.5}, "mean_interband_ε2_from_800_to_2500_nm": 31}, "structure": {"origin_choice": 2, "cell": {"a": 4.579, "c": 10.621}, "sites": [["Ba", "2c", 0.25, 0.25, 0.2418], ["Ni", "2a", 0.75, 0.25, 0], ["Ni", "2c", 0.25, 0.25, 0.6332], ["In", "2b", 0.75, 0.25, 0.5], ["Sn", "2c", 0.25, 0.25, 0.8876]], "relaxed_in": "r²SCAN", "starting_structure": "a calculated one from the Open Quantum Materials Database"}, "ground_state": {"method": "r²SCAN", "program": "dft", "energy_above_hull_meV_per_atom": 134, "magnetic_order": "none"}, "notes_on_the_results": {"notes": ["The free electrons' plasma energy is 3.97 eV (4.3 across c and 3.1 along c). The plasmon is given for light polarised across c, where the crystal conducts best. That polarisation's ε₁ first rises through zero at 3.49 eV, but with an ε₂ of 6.7 that is too damped to count as a plasmon. The lowest zero that is sharp, or has little loss, is the plasmon at 11.24 eV.", "For light polarised across c, the ε₂ of the transitions between bands is already over 1 at 0.3 eV, the lowest energy that is looked at, so no onset is given. A clear window, in which it stays under 1 just above the plasmon, is looked for only where the plasmon lies under 5 eV.", "The absorption of a small sphere of it in water has no strong, clear peak between 0.5 and 5 eV, but rises to 65 μm² per μm³ by 5 eV. The sphere's plasmon needs ε₁ near −3.5 and a small ε₂.", "From 3.89 eV to 5.36 eV, ε₁ is negative for one polarisation and positive for another, and that is the widest of several such stretches. But to count as hyperbolic it has to be larger in size than ε₂ in both, and no such range is 0.05 eV wide. Within that stretch it comes nearest at 4.18 eV, where ε is −0.95 + 7.0i across c and 1.3 + 8.3i along c."]}, "run_times": {"this_property": ["r²SCAN single point with independent-particle optics (10 atoms, 256 k-points, 128-point k-mesh for the optics, 171 bands, k·p interpolation between the k-points): 2.6 min on 4 vCPUs (AMD EPYC)."]}}